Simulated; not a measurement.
{"formula": "Ga7AlSb8", "space_group": "F-43m", "property": "piezoelectric response", "method": {"name": "r²SCAN+rVV10, from the Berry phases and stresses of strained cells, the Born charges and the vibrations at Γ, at 0 K, with the response to a field in r²SCAN", "program": "dft", "known_error": "In our tests of r²SCAN on three crystals like wurtzite, d₃₃ was 2 to 20% from the measured one, and a soft crystal's coefficients, or those whose electrons' and atoms' parts largely cancel, can be much further off."}, "notes": ["The coefficients are the independent ones of one domain, in Voigt's notation, with x along a and y in the plane of a and b. e is for a held strain, and d for a free crystal.", "The values leave out spin–orbit coupling.", "The remaining notes are on the crystal's structure and ground state.", "Without spin–orbit coupling, a narrow gap in r²SCAN+rVV10 of a compound of Sb, Te, Hg or Tl can be too wide as well as too narrow.", "With spin–orbit coupling a gap in r²SCAN+rVV10 is usually too narrow, so it needn't be nearer the real one than the gap without."], "caution": "Some of these results are doubtful; see the notes after them.", "values": {"largest_longitudinal_e_C_per_m2": 0.23, "largest_longitudinal_d_pC_per_N": 2.7, "largest_shear_d_pC_per_N": 4.6, "size_of_hydrostatic_d_pC_per_N": 0.0, "largest_longitudinal_g_mV_m_per_N": 19.2, "largest_thickness_coupling_k2_percent": 0.3, "largest_shear_thickness_coupling_k2_percent": 0.7, "largest_clamped_film_e31f_C_per_m2": 0.2, "largest_harvesting_figure_GPa": 0.3, "e_C_per_m2": {"e14": 0.2}, "d_pC_per_N": {"d14": 4.6}, "elastic_constants_GPa": {"C11": 88.5, "C12": 40.2, "C44": 43.7}}, "structure": {"cell": {"a": 12.222}, "sites": [["Ga", "4a", 0, 0, 0], ["Ga", "24g", 0.0002, 0.25, 0.25], ["Al", "4b", 0.5, 0.5, 0.5], ["Sb", "16e", 0.3746, 0.3746, 0.3746], ["Sb", "16e", 0.875, 0.875, 0.875]], "relaxed_in": "r²SCAN+rVV10", "starting_structure": "an ordered model of a disordered alloy, made by putting other elements into a structure from the Materials Project or the Crystallography Open Database and relaxing it with the learned potential PET-OMat"}, "ground_state": {"method": "r²SCAN+rVV10", "program": "dft", "energy_above_hull_meV_per_atom": 1, "magnetic_order": "none"}, "notes_on_the_results": {"notes": ["The longitudinal e is largest in size along [111], at +0.23 C/m². Of that, +0.73 comes from the electrons with the atoms held, and −0.50 from the atoms' shifts, to which the vibration at 224 cm⁻¹ (64% Ga and 36% Sb, by kinetic energy) gives −0.41.", "A plate's most nearly longitudinal thickness vibration has a coupling k² of up to 0.3%, with the plate's normal along [111]. Along it, the static permittivity with the cell held is 15.6, and the stiffness against stretching is 115 GPa. A shear thickness vibration's k² is up to 0.7%, with the normal along [110]. Its motion is along (x, y, z) = (0.00, 0.00, 1.00), with an e of 0.20 C/m² in size and a stiffness at zero field of 43.7 GPa. The static permittivity along that normal is 15.6.", "In a film that its substrate holds in the plane, the transverse coefficient e₃₁,f, which is the charge on its faces for a stretch in the plane, is up to 0.20 C/m² in size, with the film's normal along [001]. With that normal, e₃₁,f is −0.20 C/m² for a stretch along (x, y, z) = (0.71, −0.71, 0.00), against +0.20 for one across that. Of the −0.20, −0.63 comes from the electrons with the atoms held, and +0.43 from the atoms' shifts, to which the vibration at 224 cm⁻¹ (64% Ga and 36% Sb, by kinetic energy) gives +0.35. The harvesting figure e₃₁,f²/ε is up to 0.3 GPa, with the normal along [001], where the film's relative permittivity is 15.6.", "In size, the largest longitudinal d is 2.7 pC/N, along [111]. The largest voltage coefficient g of a plate with electrodes on its faces, which is d over the free crystal's permittivity, both along its normal, is 19.2 mV m/N, along [111]. The largest shear coefficient of any cut is 4.6 pC/N in size, with the field along [001], and the shear in the plane normal to the field. The crystal isn't polar, so an equal pressure on all sides gives no polarisation.", "The electrons' and the atoms' parts largely cancel, so e and the figures that follow from it are rough."]}, "run_times": {"this_property": ["r²SCAN+rVV10 finite-difference Γ-point phonons with their ground state (16 atoms, 5×5×5 k-mesh): 2.2 min on 16 vCPUs (AMD EPYC).", "r²SCAN DFPT permittivity and Born charges with their ground state (16 atoms, 5×5×5 k-mesh, 5×5×5 k-mesh for the density and further k-points of its own for the field's response): 93 s on 16 vCPUs (AMD EPYC).", "r²SCAN+rVV10 single point with Berry-phase polarisation, 3 runs (16 atoms, 6×6×6 k-mesh): 59 s to 2.3 min each on 16 vCPUs (AMD EPYC), summing to 5.2 min.", "Together these used 2.4 vCPU-hours."]}}